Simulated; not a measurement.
{"formula": "NpPO4", "space_group": "P2_1/c", "property": "electric field gradients and quadrupole couplings", "method": {"name": "r²SCAN+U (U = 1 eV on Np)", "program": "dft", "known_error": "In our tests on 74 crystals, none a known magnet or with a U, 83 quadrupole couplings lay typically 10% from the measured ones, but small ones can be far off, and in four salts with nearly degenerate d orbitals Fe's Mössbauer splittings were mostly 1.6 to 3 times too large."}, "notes": ["The gradients are for atoms at rest. Vzz is the tensor's principal value of largest size. A coupling is the size of eQVzz/h, for the isotope's tabulated quadrupole moment Q (Stone, IAEA, INDC(NDS)-0833, 2021). A site's number counts its element's sites in the structure's order.", "Spin–orbit coupling is left out, which can move the gradients at and beside Np. In our tests it moved some heavy elements' by next to nothing, and Bi's in Bi₂Se₃ by over half.", "The gradients are those of the magnetic state, whose order, uneven filling of the orbitals or slight distortion can give a site a gradient or an asymmetry that the structure's symmetry forbids. Where it makes a site's atoms differ, the largest is given. An NQR line leaves out the hyperfine field of that order, which would split it.", "The remaining notes are on the crystal's structure and ground state.", "The ground state's moments on neptunium are the spins alone, without the orbital moments that spin–orbit coupling brings. The real moments on neptunium, and their order, may be quite different, or they may vanish.", "With spin–orbit coupling a gap in r²SCAN+U is usually too narrow, so it needn't be nearer the real one than the gap without.", "r²SCAN+U can choose the wrong magnetic order, or give one to a crystal that really has none."], "caution": "The crystal's structure or ground state is in some doubt; see the notes after the results.", "values": {"sites": {"Np": {"Vzz_1e21_V_per_m2": null}, "P": {"Vzz_1e21_V_per_m2": -0.83, "asymmetry": 0.54}, "O1": {"Vzz_1e21_V_per_m2": 7.56, "asymmetry": 0.18, "Vzz_axis": "towards a neighbouring P", "isotope": "17O", "quadrupole_coupling_size_MHz": 4.68, "highest_NQR_line_MHz": 1.4}, "O2": {"Vzz_1e21_V_per_m2": 8.31, "asymmetry": 0.26, "Vzz_axis": "towards a neighbouring P", "isotope": "17O", "quadrupole_coupling_size_MHz": 5.15, "highest_NQR_line_MHz": 1.52}, "O3": {"Vzz_1e21_V_per_m2": 7.67, "asymmetry": 0.21, "Vzz_axis": "towards a neighbouring P", "isotope": "17O", "quadrupole_coupling_size_MHz": 4.75, "highest_NQR_line_MHz": 1.41}, "O4": {"Vzz_1e21_V_per_m2": 8.11, "asymmetry": 0.31, "Vzz_axis": "towards a neighbouring P", "isotope": "17O", "quadrupole_coupling_size_MHz": 5.02, "highest_NQR_line_MHz": 1.48}}}, "structure": {"cell": {"a": 6.476, "b": 7.042, "c": 8.22, "beta": 126.42}, "sites": [["Np", "4e", 0.1828, 0.1641, 0.2833], ["P", "4e", 0.3073, 0.6641, 0.1946], ["O", "4e", 0.1154, 0.6682, 0.6174], ["O", "4e", 0.1959, 0.5072, 0.252], ["O", "4e", 0.3299, 0.6061, 0.0251], ["O", "4e", 0.4173, 0.2162, 0.1287]], "relaxed_in": "r²SCAN+U (U = 1 eV on Np)", "starting_structure": "a guess, made by putting other elements into another crystal's structure, and relaxing or resizing it with learned potentials"}, "ground_state": {"method": "r²SCAN+U", "program": "dft", "energy_above_hull_meV_per_atom": 0, "magnetic_order": "ferrimagnetic", "kind_of_order_is_decided_in_this_method": false}, "notes_on_the_results": {"notes": ["In 10²¹ V/m², Vzz comes out as +25.4 (asymmetry 0.50) at Np. That isn't given as a value, since the f shell may be partly filled, and this calculation can't be relied on for which of its orbitals are filled.", "By Löwdin's projections, O2's p orbital along the axis of Vzz holds 1.54 electrons, and the two across it 1.75 each on average; O3's p orbital along the axis of Vzz holds 1.55 electrons, and the two across it 1.75 each on average; O4's p orbital along the axis of Vzz holds 1.55 electrons, and the two across it 1.75 each on average. These counts move charge from anions to cations, so they compare only between sites with like neighbours, and to about 0.03 electron. In our tests such counts followed large changes of a gradient, but not always those of about 10%.", "The remaining notes are on the crystal's structure and ground state.", "The magnetic order is undecided, since the lowest states are too close to rank with confidence.", "The gap depends on the order: in r²SCAN+U and on the same k-points, another state, with opposed spins and no net moment, has a gap that is 0.08 eV wider.", "The electrons with a U may settle in several states, and this is the lowest that a search found in this cell."]}, "run_times": {"this_property": ["r²SCAN+U single point with electric field gradients (24 atoms, 144 k-points, spin-polarised): 7.1 min on 16 vCPUs (Intel Xeon).", "r²SCAN+U single point (24 atoms, 144 k-points, spin-polarised): 4.2 min on 16 vCPUs (Intel Xeon).", "Together these used 3.0 vCPU-hours."]}}